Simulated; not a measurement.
{"formula": "RbUZrTe5", "space_group": "Pmma", "property": "band gap", "method": {"name": "HSE06, without phonons or spin–orbit coupling", "program": "dft", "known_error": "In our tests HSE06 left no gap in two magnets that are measured to have one of about 1 eV or more."}, "notes": ["The calculation keeps the crystal's symmetry, so it could miss a gap that needs orbitals or charges to order, or atoms to pair.", "The remaining notes are on the crystal's structure and ground state.", "A partly filled 5f shell has several states in r²SCAN, and a calculation can end in one that is up to 0.1 eV per atom above the lowest, with another gap and another ranking of the magnetic orders. In our tests, r²SCAN's volumes for metals with moments on uranium ran from 4% too small to 7% too large.", "DFT can miss strong correlation in the 5f bands of uranium, so the real states at the Fermi level may be quite different.", "r²SCAN+rVV10 can give a metal moments that are too large, or that the real one lacks, and can choose the wrong order."], "caution": "Some of these results are doubtful; see the notes after them.", "values": {"band_gap_eV": 0.0}, "structure": {"cell": {"a": 6.276, "b": 8.246, "c": 10.555}, "sites": [["Rb", "2e", 0.25, 0, 0.2155], ["U", "2f", 0.25, 0.5, 0.6623], ["Zr", "2b", 0, 0.5, 0], ["Te", "2f", 0.25, 0.5, 0.2297], ["Te", "4h", 0, 0.2424, 0.5], ["Te", "4k", 0.25, 0.2438, 0.8803]], "relaxed_in": "r²SCAN+rVV10", "starting_structure": "a calculated one, made by putting other elements into a structure from the Materials Project or the Crystallography Open Database and relaxing it with the learned potential PET-OMat"}, "ground_state": {"method": "r²SCAN+rVV10", "program": "dft", "energy_above_hull_meV_per_atom": 14, "band_gap_eV": 0.0, "band_gap_with_spin_orbit_eV": 0.0, "magnetic_order": "antiferromagnetic", "kind_of_order_is_decided_in_this_method": false}, "notes_on_the_results": {"notes": ["HSE06's state is the lower of two that were found with the d or f orbitals filled differently, by 14 meV per atom.", "The remaining notes are on the crystal's structure and ground state.", "The ground state's moments on uranium are the spins alone, without the orbital moments that spin–orbit coupling brings. The real moments on uranium, and their order, may be quite different, and in many such metals they vanish.", "The magnetic order is undecided, since the lowest states are too close to rank with confidence."]}, "run_times": {"this_property": ["HSE06 single point with band energies, 4 runs (32 atoms, 6 k-points, bands at 13 k-points, spin-polarised): 36 to 66 min each on 32 vCPUs (AMD EPYC), summing to 3.0 h.", "PBEsol+U single point, 3 runs (32 atoms, 4 k-points, spin-polarised): 38 to 81 s each on 4 vCPUs (AMD EPYC), summing to 2.9 min.", "PBEsol+U search for the lowest filling of the orbitals (32 atoms, 4 k-points, spin-polarised, light settings): 1.9 min on 4 vCPUs (AMD EPYC).", "HSE06 single point with band energies, with its SCF unconverged (32 atoms, 6 k-points, bands at 13 k-points, spin-polarised): 3.5 min on 32 vCPUs (AMD EPYC).", "Together these used 98 vCPU-hours."]}}